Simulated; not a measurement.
{"formula": "Ni5(SeO3)4Cl2", "space_group": "P-1", "property": "effective masses", "method": {"name": "r²SCAN+U without spin–orbit coupling or phonons, as the bare bands' conductivity masses, averaged over each edge's carriers at 300 K", "program": "The DFT code and BoltzTraP2 26.3.1"}, "notes": ["A carrier's mass is the harmonic mean over directions.", "The distance to the next band is the least at one k-point, among the states within 0.1 eV of the edge.", "A density-of-states mass is that of one band with both spins which would hold as many carriers.", "The moments are held in their order, which a real crystal may have lost at 300 K. Another order, even of nearly the same energy, can halve or double a heavy mass.", "Values are capped at 50 mₑ. A heavier mass is only rough, and the interpolation's noise can make it far too light.", "These masses can depend strongly on the U, and with the same U two codes differed by a quarter in one of our tests. Real carriers in such a crystal may hop as small polarons, which are left out.", "Coordinates of k are in the reciprocal axes of the conventional cell.", "The remaining notes are on the crystal's structure and ground state.", "In our tests on oxides of divalent Mn or Ni, the gap in r²SCAN with a U was mostly too narrow, by up to 1.8 eV.", "r²SCAN+U can choose the wrong magnetic order, or give one to a crystal that really has none."], "caution": "Some of these results are doubtful; see the notes after them.", "values": {"electron_mass_mₑ": 20, "electron_masses_by_direction_mₑ": {"at 3° from c": 14, "at 14° from b": 20, "at 11° from the normal to the bc plane": 38}, "electron_density_of_states_mass_mₑ": 5.8, "effective_density_of_conduction_states_at_300_K_per_cm3": 3.5e+20, "conduction_bottom_at": "zone-boundary point k = (0.5, 0, 0)", "distance_to_the_next_conduction_band_of_its_spin_eV": 0.0, "distance_to_the_conduction_bottom_of_the_other_spin_eV": 0.42, "hole_mass_mₑ": 23, "hole_masses_by_direction_mₑ": {"at 27° from [1−11]": 12, "at 24° from [111]": 28, "at 22° from [1−1−1]": "over 50"}, "hole_density_of_states_mass_mₑ": 8.4, "effective_density_of_valence_states_at_300_K_per_cm3": 6.2e+20, "valence_top_at": "zone-boundary point k = (0.5, 0, −0.5)", "distance_to_the_next_valence_band_of_its_spin_eV": 0.09, "distance_to_the_valence_top_of_the_other_spin_eV": 0.03}, "structure": {"cell": {"a": 8.114, "b": 9.302, "c": 9.414, "alpha": 101.92, "beta": 105.82, "gamma": 91.64}, "sites": [["Ni", "2i", 0.0358, 0.3861, 0.3696], ["Ni", "2i", 0.0864, 0.0109, 0.6772], ["Ni", "2i", 0.2361, 0.3076, 0.0575], ["Ni", "2i", 0.2565, 0.3935, 0.6941], ["Ni", "2i", 0.4225, 0.7554, 0.7745], ["Se", "2i", 0.1567, 0.6064, 0.9308], ["Se", "2i", 0.1754, 0.7348, 0.4061], ["Se", "2i", 0.2844, 0.1841, 0.389], ["Se", "2i", 0.446, 0.1165, 0.8247], ["Cl", "2i", 0.0183, 0.1305, 0.8983], ["Cl", "2i", 0.4503, 0.514, 0.2211], ["O", "2i", 0.0117, 0.6141, 0.4276], ["O", "2i", 0.0642, 0.1643, 0.3225], ["O", "2i", 0.0598, 0.4084, 0.1564], ["O", "2i", 0.107, 0.9033, 0.4658], ["O", "2i", 0.1967, 0.4262, 0.8955], ["O", "2i", 0.2101, 0.6349, 0.7695], ["O", "2i", 0.2844, 0.3661, 0.4793], ["O", "2i", 0.2799, 0.1789, 0.7004], ["O", "2i", 0.3273, 0.9554, 0.8082], ["O", "2i", 0.334, 0.1954, 0.2263], ["O", "2i", 0.3441, 0.7235, 0.5485], ["O", "2i", 0.4462, 0.2237, 0.9946]], "relaxed_in": "r²SCAN+U (U = 2.4 eV on Ni)", "starting_structure": "a calculated one from the Materials Project"}, "ground_state": {"method": "r²SCAN+U", "program": "dft", "energy_above_hull_meV_per_atom": 0, "magnetic_order": "ferrimagnetic", "kind_of_order_is_decided_in_this_method": false}, "notes_on_the_results": {"notes": ["Holes, whose edge lies at the zone-boundary point k = (0.5, 0, −0.5): 12.4 mₑ at 27° from [1−11], 28.4 at 24° from [111] and 64 at 22° from [1−1−1], with a harmonic mean of 22.8. Their density-of-states mass, that of one band with both spins which would hold as many carriers as all their valleys do, is 8.45 mₑ. At the edge's own wavevector, the next band of its spin lies 0.17 eV lower. Among the states within 0.1 eV of the edge, that vertical distance falls to about 0.09 eV. The other spin's edge lies about 0.03 eV lower.", "The remaining notes are on the crystal's structure and ground state.", "The magnetic order is undecided, since the lowest states are too close to rank with confidence.", "The gap depends on the order: in r²SCAN+U and on the same k-points, another state, with opposed spins and no net moment, has a gap that is 0.09 eV wider."], "on_the_method": {"known_error": "We have no test on magnets or on bands as narrow as its electrons' and holes', whose masses depend strongly on the functional and the U, and whose real carriers often hop as small polarons."}}, "run_times": {"this_property": ["r²SCAN+U single point with band energies, 6 runs (46 atoms, 60 k-points, spin-polarised): from 2.0 min (bands at 50 k-points) to 4.4 min (bands at 160 k-points) on 16 vCPUs (AMD EPYC), summing to 21 min.", "BoltzTraP2, band interpolation and Boltzmann transport (46 atoms, 21 bands, 185 irreducible k-points): 6 s on 4 vCPUs (AMD EPYC).", "Together these used 5.7 vCPU-hours."]}}